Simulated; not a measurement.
{"formula": "Sr3TiRuO7", "space_group": "I4mm", "property": "magnetic ordering temperature, exchange couplings and magnons", "method": {"name": "r²SCAN linear response, with a classical Monte Carlo", "program": "The DFT code and UppASD 6.0.2"}, "notes": ["These values belong to the calculated collinear order, which may well not be the real one, and another order would have others.", "The spins are turned slightly, with all the electrons free to relax, and the energy is mapped on E = −Σ J e·e over pairs of unit vectors, so a positive J favours parallel spins.", "The model leaves out anisotropy, which can hold a collinear order against a small gain.", "The Curie–Weiss temperature is much rougher than an ordering temperature, and can have the wrong sign where couplings compete.", "A coupling's neighbours are the number of such pairs that an atom of its first site has, on average.", "An element's sites are numbered as they come in the structure.", "The remaining notes are on the crystal's structure and ground state.", "Without a U, r²SCAN can turn an insulating oxide or halide with moments into a metal.", "r²SCAN can give a metal moments that are too large, or that the real one lacks, and can choose the wrong order."], "caution": "Some of these results are doubtful; see the notes after them.", "structure": {"cell": {"a": 3.906, "c": 20.438}, "sites": [["Sr", "2a", 0, 0, 0], ["Sr", "2a", 0, 0, 0.1831], ["Sr", "2a", 0, 0, 0.3695], ["Ti", "2a", 0, 0, 0.5864], ["Ru", "2a", 0, 0, 0.7816], ["O", "2a", 0, 0, 0.491], ["O", "2a", 0, 0, 0.6829], ["O", "2a", 0, 0, 0.8806], ["O", "4b", 0, 0.5, 0.0878], ["O", "4b", 0, 0.5, 0.2806]], "relaxed_in": "r²SCAN", "starting_structure": "a calculated one from the Materials Project"}, "values": {"curie_temperature_K": null, "mean_field_temperature_K": null, "curie_weiss_temperature_K": 376, "model_keeps_the_order": false, "magnon_bandwidth_meV": null, "mean_spins_with_what_they_induce_μB": {"Ru": 2.0}, "chief_couplings": [{"pair": "Ru–Ru", "distance_Å": 3.91, "neighbours": 4, "J_meV": 46.3}, {"pair": "Ru–Ru", "distance_Å": 5.52, "neighbours": 4, "J_meV": -8.0}, {"pair": "Ru–Ru", "distance_Å": 7.81, "neighbours": 4, "J_meV": -21.1}, {"pair": "Ru–Ru", "distance_Å": 8.73, "neighbours": 8, "J_meV": 3.4}]}, "ground_state": {"method": "r²SCAN", "program": "dft", "energy_above_hull_meV_per_atom": 6, "magnetic_order": "ferromagnetic", "kind_of_order_is_decided_in_this_method": false}, "notes_on_the_results": {"notes": ["An oxide or a halide without a gap is often a false metal, whose couplings can be far from the real crystal's.", "In this calculation it is a metal. The moment on O5 (0.23 μB) counts as induced, and not as a spin. Induced moments are by Hirshfeld's partitioning.", "All of one atom's couplings add up to: Ru +97.2 meV. The model fades them out between 12 and 24 Å, and each sum is of the faded ones, though the chief couplings are given whole.", "Cooled in UppASD, the model ends in a spiral or canted state, 8.6 meV per spin below this order. That gain is 15.1% of the cooled state's energy. In that state the Ru–Ru pairs at 3.91 Å that are parallel in this order have a mean cosine of +0.50, and the Ru–Ru pairs at 7.81 Å that are parallel in this order have a mean cosine of −0.50.", "In a classical Monte Carlo (UppASD) the cooled state orders at 95 K, against 443 K in mean field. Since that state isn't the collinear order that was calculated, neither of its temperatures is given as a value. Couplings from small turns may not hold so far from the calculated order, so they suggest only that turning some spins would lower it. In one direction its order has next to no stiffness, since its layers or chains are hardly coupled or since couplings cancel, and a lone layer or chain of such spins never quite orders. So the Monte Carlo's figure is only an estimate: the temperature at which the order spreads across the finite sample that was simulated, or across one of its layers. Whether and where the real crystal orders would depend on its anisotropy and on quantum fluctuations, which are left out.", "The response is on a k-mesh of 675 points, with a smearing of 0.1 eV.", "A metal's distant couplings converge slowly. In our test on 142 metals of up to 16 atoms, by the force theorem, a k-mesh 1.5 times as fine, with the couplings faded out by 36 Å, changed the mean-field temperature by a median 1%. It changed those stiffnesses and magnon speeds that we would give as values by a median 3%, and one in ten by over 14%, and it reversed the order's stability against small turns in 9 of the metals.", "The remaining notes are on the crystal's structure and ground state.", "The magnetic order is undecided, since the lowest states are too close to rank with confidence.", "The Ru ions lie on a symmetry axis and, by a rough count from the net moment, may have their d level partly filled, and no run started from a Jahn–Teller distortion that alternates from ion to ion. So r²SCAN could have missed a gap that needs such a distortion, or an order of the orbitals or charges.", "The ground state leaves out spin–orbit coupling, which is strong on Ru, and can change or remove the moments, and with them the order and any gap."]}, "run_times": {"this_property": ["r²SCAN single point (12 atoms, 100 k-points, spin-polarised, light settings): 13 s on 4 vCPUs (AMD EPYC).", "r²SCAN single point with exchange couplings (12 atoms, 675 k-points, spin-polarised): 4.1 min on 8 vCPUs (Intel Xeon).", "UppASD, classical Heisenberg Monte Carlo temperature scan with the model's ground state (1 spin and 193 couplings per cell, supercells of some thousands of spins): 6.2 min on 2 vCPUs (Intel Xeon).", "Together these used 46 vCPU-minutes."]}}